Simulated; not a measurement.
{"formula": "Li2IrO3", "space_group": "C2/m", "property": "the elastic constants, and the bulk, shear and Young's moduli", "method": {"name": "small strains, starting from the crystal as relaxed in PBE+D3", "program": "our DFT code", "run_in": "PBE+D3", "as_run": ["Our DFT code strained the relaxed crystal, in PBE+D3."], "in_general": "The cell is strained slightly along each independent direction, its atoms are relaxed, and the elastic constants are read from the stresses, in the ground state's own method and magnetic order. The moduli are Hill's means for a dense polycrystal at 0 K. They say how a perfect crystal gives at first, and nothing of when it yields or breaks. Our DFT code, VASP or ABINIT gives the forces and stresses, and our own scripts fit the constants to them. Outside our DFT code they also relax the atoms, and they correct VASP's stress for its cutoff.", "caveats": ["The ground state's runs didn't search the filling of the open d or f shell, so a state of lower energy, perhaps with a gap, may have been missed."]}, "notes": ["Our DFT code strained the relaxed crystal, in PBE+D3."], "caution": "Some of these results are doubtful; see the notes after them.", "structure": {"cell": {"a": 4.956, "b": 8.967, "c": 5.078, "beta": 108.67}, "sites": [["Li", "2a", 0, 0, 0], ["Li", "2d", 0, 0.5, 0.5], ["Li", "4g", 0, 0.3401, 0], ["Ir", "4h", 0, 0.1701, 0.5], ["O", "4i", 0.2301, 0, 0.7286], ["O", "8j", 0.25, 0.1678, 0.2543]], "relaxed_in": "PBE+D3", "starting_structure": "a calculated one from the Open Quantum Materials Database"}, "values": {"bulk_modulus_in_GPa": null, "shear_modulus_in_GPa": null, "Young's_modulus_in_GPa": null}, "notes_on_the_results": {"notes": ["Stiffness: a strain of about 2% moves atoms by up to 0.13 Å, which gains up to 15 meV per atom, so the crystal is unstable or nearly so, and there are no reliable elastic constants.", "A linear fit to the stresses all the same gives, in GPa, C₁₁ = 213, C₁₂ = 105, C₁₃ = 68.6, C₂₂ = 201, C₂₃ = 72.0, C₃₃ = 198, C₄₄ = 43.3, C₅₅ = 54.8, C₆₆ = −116, C₁₅ = −4.6, C₂₅ = −1.6, C₃₅ = −2.7, C₄₆ = −23.9 (atoms relaxed under strains of about 2%, x along a and y in the plane of a and b). By those the crystal would be mechanically unstable. These numbers may be far off, and don't count as results."]}, "run_times": {"this_calculation": ["Our DFT code, PBE+D3 relaxation in a fixed cell for the elastic constants, 10 runs (24 atoms, 704 k-points, spin-polarised): from 67 s (4 steps) to 9.9 min (12 steps) on 16 vCPUs, summing to 41 min.", "Our DFT code, PBE+D3 relaxation in a fixed cell for the elastic constants, unconverged (24 atoms, 704 k-points, spin-polarised, 26 steps): 20 min on 16 vCPUs (AMD EPYC).", "Our DFT code, PBE+D3 single point for the elastic constants, 2 runs (24 atoms, 704 k-points, spin-polarised): 32 to 82 s each on 16 vCPUs.", "Together these used 17 vCPU-hours."]}}